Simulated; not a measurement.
{"formula": "AgAlCl4", "space_group": "I-4", "property": "relaxed structure and formation energy", "method": {"name": "r²SCAN+rVV10", "program": "dft"}, "notes": ["A learned potential took the relaxation's first steps, and DFT finished it. No distortion of lower symmetry was looked for, except any that an order of spins or orbitals brings, so the crystal may be unstable against one.", "The hull is built from a list of measured and predicted phases of these elements, in the same method. Most of those were relaxed by a learned potential and then loosely by DFT, which in a few left the potential's cell as it was.", "In our tests the cohesive energies of 22 transition metals missed by 0.4 eV per atom on average, and a compound carries its elements' errors in proportion.", "The formation energy is relative to fcc Ag, fcc Al and Cl₂ molecules.", "r²SCAN+rVV10 puts Cu's and Ag's filled d levels too high, so such a compound's gap is typically 1 to 2 eV too narrow, and can close."], "structure": {"cell": {"a": 5.56, "c": 10.304}, "sites": [["Ag", "2a", 0, 0, 0], ["Al", "2c", 0, 0.5, 0.25], ["Cl", "8g", 0.1994, 0.2487, 0.3664]], "relaxed_in": "r²SCAN+rVV10", "before_relaxation": {"source": "a calculated one, made by putting other elements into a structure from the Materials Project or the Crystallography Open Database and relaxing it with the learned potential PET-OMat", "space_group": "I-4", "cell": {"a": 5.959, "c": 10.644}, "sites": [["Ag", "2a", 0, 0, 0], ["Al", "2c", 0, 0.5, 0.25], ["Cl", "8g", 0.2042, 0.2812, 0.3654]]}}, "values": {"formation_energy_eV_per_atom": -1.45, "energy_above_hull_meV_per_atom": 14, "cohesive_energy_eV_per_atom": 3.48, "band_gap_eV": 4.1, "gap_is_direct": false, "least_direct_gap_eV": 4.25, "density_g_per_cm3": 2.88, "volume_Å3_per_atom": 26.54, "magnetic_order": "none", "dimensions_of_bonding": 3, "is_polar": false, "nearest_neighbours_Å": {"Al–Cl": 2.15, "Ag–Cl": 2.58}, "neighbours": {"Ag": "4 Cl at 2.58 Å [AgCl₄ tetrahedron, angles 107 to 115°]", "Al": "4 Cl at 2.15 Å [AlCl₄ tetrahedron]", "Cl": "1 Al at 2.15 Å and 1 Ag at 2.58 Å (Al–Cl–Ag 106°)"}, "shortest_distances_of_other_pairs_Å": {"Ag–Al": 3.79}, "lowest_mixture_of_other_formulas": [{"formula": "AlCl3", "space_group": "C2/m", "share_of_atoms": 0.667, "formation_energy_eV_per_atom": -1.856, "structure_is_from": "the Materials Project"}, {"formula": "AgCl", "space_group": "Fm-3m", "share_of_atoms": 0.333, "formation_energy_eV_per_atom": -0.673, "structure_is_from": "the Materials Project"}], "energy_above_that_mixture_meV_per_atom": 12}, "notes_on_the_results": {"notes": ["Through its 4 Cl, Ag shares corners with 4 Al. Through its 4 Cl, Al shares corners with 4 Ag.", "The crystal lies 14 meV per atom above another structure of this formula, one from our own calculations in space group P2_1/c. That structure has a formation energy of −1.464 eV per atom and 25.0 Å³ per atom, and is listed with 24 atoms in its primitive cell. On its own mesh of k-points, that structure's gap is 3.8 eV in r²SCAN+rVV10.", "No moments survive from a start with parallel spins.", "The band gap is indirect, from the zone-boundary point k = (0.5, 0.5, 0) to Γ. The least direct gap lies at Γ. Here k is in the reciprocal axes of the conventional cell."], "on_the_method": {"known_error": "On compounds with a large volume per atom in our tests, it missed measured formation enthalpies by 0.06 eV per atom and volumes by 1.7% on average. Its competing phases and elements may have used any of our builds. Put on one zero, their energies agreed within 0.13 meV per atom in nine of ten, but about one magnetic run in fifty ended in another state."}}, "run_times": {"relaxation_and_ground_state": ["r²SCAN+rVV10 single point, 2 runs (6 atoms): 9 s (4×4×4 k-mesh, spin-polarised) and 15 s (245 k-points) on 4 vCPUs (Intel Xeon).", "r²SCAN+rVV10 relaxation (6 atoms, 4×4×4 k-mesh, 6 steps): 12 s on 4 vCPUs (Intel Xeon Platinum 8488C).", "r²SCAN+rVV10 single point with band energies, 2 runs (6 atoms, 4×4×4 k-mesh): 5 s (bands at 8 k-points) and 13 s (bands at 81 k-points) on 4 vCPUs (Intel Xeon).", "Together these used 3.6 vCPU-minutes."]}}